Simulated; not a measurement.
{"formula": "Ni2MnIn", "space_group": "Fm-3m", "property": "relaxed structure and ground state", "method": {"name": "vdW-DF3-opt2", "program": "VASP 6.6.1", "in_general": "The crystal is relaxed with density functional theory in VASP, a plane-wave PAW code, using vdW-DF3-opt2, a nonlocal van der Waals functional, with spin. DFT starts from a learned potential's guess (PET-MAD or PET-OMat) where that lies near the starting structure, and from the starting structure too where the guess goes far. A few collinear magnetic orders are tried wherever a moment survives, and the relaxation keeps the starting symmetry unless such an order lowers it. All this is at 0 K, for perfectly ordered crystals, without zero-point energy, spin–orbit coupling or a Hubbard U. VASP gives the energies, forces and stresses, and our own optimiser moves the atoms and the cell, with the stress corrected for the finite cutoff.", "caveats": ["This functional's exchange is a GGA's, which makes a magnetic insulator's gap far too narrow, or closes it. In our test rev-vdW-DF2 gave NiCl₂ 1.0 eV, where HSE06 gave 4.2."]}, "notes": ["This functional's exchange is a GGA's, which makes a magnetic insulator's gap far too narrow, or closes it. In our test rev-vdW-DF2 gave NiCl₂ 1.0 eV, where HSE06 gave 4.2."], "values": {"volume_Å3_per_atom": 13.52, "density_g_per_cm3": 8.82, "formation_energy_eV_per_atom": -0.079, "band_gap_eV": 0.0, "magnetic_order": "ferromagnetic", "net_spin_moment_μB_per_formula_unit": 4.13, "largest_atomic_spin_moment_μB": 3.45}, "structure": {"cell": {"a": 6.003}, "sites": [["Ni", "8c", 0.25, 0.25, 0.25], ["Mn", "4a", 0, 0, 0], ["In", "4b", 0.5, 0.5, 0.5]], "relaxed_in": "vdW-DF3-opt2", "starting_structure": "a measured one from the Crystallography Open Database", "before_relaxation": {"space_group": "Fm-3m", "cell": {"a": 6.075}, "sites": [["Ni", "8c", 0.25, 0.25, 0.25], ["Mn", "4a", 0, 0, 0], ["In", "4b", 0.5, 0.5, 0.5]]}}, "measured": ["Measured at an unlisted temperature: a = 6.075 Å (Buschow et al., Journal of Magnetism and Magnetic Materials 38, 1, 1983; COD 1537968). The relaxed volume is 3.5% smaller."], "notes_on_the_results": {"notes": ["Relaxed Ni₂MnIn: space group Fm-3m, 4 atoms in the primitive cell, 13.52 Å³ per atom, 8.82 g/cm³", "Neighbours: Ni has 4 Mn at 2.60 Å, 4 In at 2.60 Å and 6 Ni at 3.00 Å. Mn has 8 Ni at 2.60 Å and 6 In at 3.00 Å. In has 8 Ni at 2.60 Å and 6 Mn at 3.00 Å.", "Formation energy: −0.079 eV per atom, from ferromagnetic fcc Ni (space group Fm-3m), antiferromagnetic fcc Mn (space group Fm-3m, not its usual form) and tetragonal In (space group I4/mmm).", "Magnetism: ferromagnetic, with a net moment of 4.13 μB per formula unit (μ₀M = 0.890 T). The moments within atomic spheres, whose radii are about 0.4 of each atom's shortest bond and so grow with it, are Ni 0.33, Mn 3.45 μB.", "This is the lowest state found from six collinear starts. On the structure relaxed from parallel spins, rougher runs with fewer k-points give the states these energies in meV per Mn, by the share of Mn–Mn pairs that are opposed: parallel, 0; 1/4 at 4.25 Å and half at 6.01 Å, +43; 2/3 at 4.25 Å and 1/3 at 6.01 Å, +48; half at 4.25 Å and all at 6.01 Å, +51. With each relaxed and with the full k-points, the best other state of short period lies 54 meV per Mn higher. An order that turns over less often, as with two layers up and two down, or unevenly, as with one spin in four, lies closer to parallel spins, at +43 meV per Mn in the rougher runs, but isn't counted as the best other state. The list leaves out further states, from +59 up.", "Band gap (vdW-DF3-opt2): none, so it is a metal. The density of states at the Fermi level, averaged over about 0.1 eV, is 0.66 per eV per atom. Its spin polarisation is 31%, in favour of the minority spin."]}, "run_times": {"this_calculation": ["VASP, vdW-DF3-opt2 single point, 7 runs (spin-polarised): from 30 s (4 atoms, 5×5×5 k-mesh, light settings) to 5.3 min (8 atoms, 500 k-points) on 16 vCPUs, summing to 11 min.", "VASP, vdW-DF3-opt2 single point, 2 runs (16 atoms, 128 k-points, spin-polarised, light settings): 3.3 to 6.4 min each on 32 vCPUs (Intel Xeon).", "The learned potential PET-OMat, finite-difference Hessian to precondition DFT's relaxation, 3 runs: from 7 s (4 atoms) to 8 s (8 atoms) on 4 vCPUs (Intel Xeon), summing to 23 s.", "VASP, vdW-DF3-opt2 relaxation, 3 runs (spin-polarised, 3 steps): from 2.2 min (4 atoms, 7×7×7 k-mesh) to 11 min (8 atoms, 500 k-points) on 16 vCPUs (AMD EPYC), summing to 15 min.", "VASP, vdW-DF3-opt2 single point with band energies (4 atoms, 2,000 k-points, bands at 83 k-points, spin-polarised): 1.8 min on 16 vCPUs (AMD EPYC).", "Together these used 13 vCPU-hours."]}}